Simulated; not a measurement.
{"formula": "VO", "space_group": "Pmmn", "property": "electric field gradients and quadrupole couplings", "method": {"name": "r²SCAN+U (U = 1 eV on V)", "program": "dft", "known_error": "In our tests on 74 crystals, none a known magnet or with a U, 83 quadrupole couplings lay typically 10% from the measured ones, but small ones can be far off, and in four salts with nearly degenerate d orbitals Fe's Mössbauer splittings were mostly 1.6 to 3 times too large."}, "notes": ["The gradients are for atoms at rest. Vzz is the tensor's principal value of largest size. A coupling is the size of eQVzz/h, for the isotope's tabulated quadrupole moment Q (Stone, IAEA, INDC(NDS)-0833, 2021).", "The gradients are those of the magnetic state, whose order, uneven filling of the orbitals or slight distortion can give a site a gradient or an asymmetry that the structure's symmetry forbids. Where it makes a site's atoms differ, the largest is given. An NQR line leaves out the hyperfine field of that order, which would split it.", "The remaining notes are on the crystal's structure and ground state.", "In our tests on oxides, the gap in r²SCAN with a U missed measured ones by 0.5 eV on average, and was about as often too wide as too narrow.", "r²SCAN+U can choose the wrong magnetic order, or give one to a crystal that really has none."], "caution": "The crystal's structure or ground state is in some doubt; see the notes after the results.", "values": {"sites": {"V": {"Vzz_1e21_V_per_m2": 0.44, "asymmetry": 0.72, "Vzz_axis": "along c", "isotope": "51V", "quadrupole_coupling_size_MHz": 0.557, "highest_NQR_line_MHz": 0.113}, "O": {"Vzz_1e21_V_per_m2": -0.42, "asymmetry": 0.74, "isotope": "17O", "quadrupole_coupling_size_MHz": 0.261, "highest_NQR_line_MHz": 0.072}}}, "structure": {"origin_choice": 2, "cell": {"a": 3.149, "b": 4.299, "c": 2.958}, "sites": [["V", "2a", 0.25, 0.25, 0.2146], ["O", "2b", 0.25, 0.75, 0.2818]], "relaxed_in": "r²SCAN+U (U = 1 eV on V)", "starting_structure": "a calculated one from the Materials Project"}, "ground_state": {"method": "r²SCAN+U", "program": "dft", "energy_above_hull_meV_per_atom": 0, "magnetic_order": "antiferromagnetic"}, "notes_on_the_results": {"notes": ["By Löwdin's projections, V's d orbitals hold 3.66 electrons, and dxy + dx²−y² − (dxz + dyz)/2 − dz² is −0.02, with z along the axis of Vzz. These counts move charge from anions to cations, so they compare only between sites with like neighbours, and to about 0.03 electron. A positive imbalance makes Vzz more positive, but uneven p orbitals, which aren't counted, often outweigh it.", "The remaining notes are on the crystal's structure and ground state.", "The crystal's relaxation began in space group P4/nmm with 4 atoms in the primitive cell, and didn't keep that symmetry.", "The lowest calculated mixture of competing phases rests on the fitted energy of V, with which that metal's compounds are usually off by 0.1 eV for each of its atoms, and seldom by over 0.3. Alloys and other metal-rich compounds of V are left out in r²SCAN+U, and one of them might lower the mixture."]}, "run_times": {"this_property": ["r²SCAN+U single point with electric field gradients (8 atoms, 432 k-points, spin-polarised): 30 s on 4 vCPUs (AMD EPYC).", "r²SCAN+U single point (8 atoms, 432 k-points, spin-polarised): 33 s on 4 vCPUs (AMD EPYC).", "Together these used 4.2 vCPU-minutes."]}}